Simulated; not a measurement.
{"film": "amorphous Ga–Zn oxide (Ga:Zn = 1:2)", "defect": "one N in place of an O", "series": "N atoms in place of O in amorphous Ga–Zn oxide (Ga:Zn = 1:2), from site to site", "method": "Plane-wave PAW DFT in our DFT code, at the one k-point (¼, ¼, ¼) and at the film's own fixed lattice. r²SCAN found the structures, with the middle of a smooth cutoff at 330 eV in the searches and then at 540 eV. HSE06, DD-PBE0 and HISS are single points at those structures, at 510 eV. DD-PBE0 has 1/ε∞ = 0.302 of exact exchange, by the film's calculated ε∞, and HISS is a double range-separated hybrid. An even number of electrons was relaxed without spin, and then tested for a lower magnetic state in r²SCAN, but not in the hybrids. \"HSE06, relaxed\" is no single point, but has each structure converged again in HSE06. At each charge DFT relaxed starting structures about the site. Where a first round of those gave a form of the wanted sort, with an even number of electrons, a learned potential proposed more. The lowest form of that sort was taken, which needn't be the lowest in the cell. Where hops were searched, it then settled, step by step, into any lower minimum that it reaches with its charge kept, either over less than 0.2 eV or, if that minimum is no hop away, by a way no higher than its lowest hop. The film wasn't annealed about it. At −1 it's the ion N³⁻ at the chosen O's site, or within 2.5 Å of it. At 0 that N has one hole, and at +1 it's bonded to a neighbouring O, wherever the two then lie. A lone N with two holes, or one that is bonded to several O, wasn't searched. A single hole counts as trapped if two atoms have at least 0.45 of its spin in r²SCAN, by Hirshfeld's moments. r²SCAN tends to spread a hole, and to distort the film too little about it. It may find none where a hybrid would, and the hybrids' single points may bind one too weakly. That, or a missed form, would make the correlation energy U too low. A formation energy has the Fermi level at the same method's conduction edge, counts N from ½N₂ and O from ½O₂ at rest, and has Kumagai and Oba's correction for a charge's images. A level (q/q′) is the Fermi level at which those charges' lowest forms tie. Unless they say otherwise, levels are counted from the same method's conduction edge in the perfect cell, with its atoms at rest, so a positive one is in the band. The valence edge is that cell's highest filled level, and a level under it means that the holes would rather be in the band. Two charges' forms may lie at different places, and what is calculated from both then includes the energy of that move. The edges are from a 2×2×2 mesh through Γ. Electrons that spread over more than a quarter of the atoms are the band's, and give no value. Atoms' charges and spins, lengths and harmonic wavenumbers are r²SCAN's, the last with all but the defect's own atoms held. A free energy adds the ideal gases, those atoms' modes and an O₂'s spin states, less the chosen O's three modes for each O of the film that those atoms include or replace, and no other change in the film's vibrations or edges. To see whether the glass itself had relaxed, each of r²SCAN's forms was undone and relaxed, which can miss a gain. A form one hop away wasn't, and may include one. It's the end of a hop that was recorded, and others may end lower. In, Ga and Zn count as bonded to O, F or N within 2.65, 2.35 and 2.5 Å, and to Cl within 0.35 more. Two anions are bonded within 2.1 Å, or 2.3 with Cl. A metal's count of O leaves out an added O₂. Its bond to O is broken or made if it passes that length by 0.15 Å on both sides. Coordinates are in Å from the middle of the defect's anions, or from the O that has most of a lone hole, as are a form's distances to the chosen site and to other forms. The film's change leaves out any atom that is added or taken out, with its bonds.", "film's_making": "The film is modelled by 7 cubic, periodic and stoichiometric cells of 156 atoms, with no surface and no hydrogen of their own. A learned potential cooled each from a melt, at 30 K/ps from 1,900 to 700 K, at no pressure. Most compositions were cooled more slowly, but those like this one then tend to crystallise. 1 more of this film's cells was dropped for beginning to crystallise. r²SCAN relaxed the cells to zero pressure, though a cube keeps a shear stress of about 1 GPa, and aged them: it put a vacancy (neutral, and +2) or a proton at each O, or a hydride beside each metal atom, relaxed, undid that and relaxed again, and kept any form that was over 0.04 eV lower with no O–O or metal–metal bond. A wider search can still find lower ones. A sputtered or ALD film isn't made so, and its structure may differ.", "known_errors": "At 30 sites of ten such defects in three compositions, r²SCAN's search was repeated with up to twice the starts and other random shakes. Of their 55 forms, 51 kept their energy within 0.05 eV. The other four differed by 0.3 to 0.5 eV (20 to 35% of r²SCAN's mean gap), two each way, so a search can miss a lower form. In cells four times as large, relaxed again in r²SCAN at the lower cutoff and with no new search, 55 formation energies moved by 0.13 eV, and 39 levels by 0.12 (root mean squares; both about 9% of that gap). Those of charged added O, of two holes and of two trapped electrons moved by up to 0.5. At the same structures, 16 r²SCAN levels differed in VASP by 0.04 eV, and 47 formation energies by 0.08 (root mean squares; 3 and 6% of that gap). From each method's conduction edge, 27 two-electron levels of added O, and of N, F or Cl in an O's place, lay on average 0.60 eV higher in r²SCAN than in the RPA with G₀W₀'s edge, and 0.42 higher in HSE06 (20 and 14% of G₀W₀'s gap). DD-PBE0's and HISS's differed from the RPA's by 2 and 4% of it (root mean squares).", "lab_check": "No energy or level of this defect in an amorphous film was compared with a measurement, so those and their trends with composition are unchecked. In crystals, the enthalpies of making Zn₃N₂, GaN and InN from their metals' oxides and N₂, with O₂ given off, were compared with measured ones, at 298 K and with r²SCAN's harmonic modes. HSE06's were 8% too low (0.39 eV for each N; a root mean square), which misses our bar of 0.2 eV, DD-PBE0's 8%, r²SCAN's 6% and HISS's 3%. HSE06's changes between metals were off by 22% of the measured changes, within our bar of 50%. In crystalline ZnO, the (0/−1) level's depth under the conduction edge was compared with a measured optical threshold. HSE06's was 45% too shallow (0.95 eV), which misses our bar of 0.3 eV, r²SCAN's 72%, DD-PBE0's 30% and HISS's 27%, though a threshold can overstate a level's depth. There HSE06 puts most of the neutral form's hole on N, as is observed. The level's change between oxides is unchecked. HSE06's gap of amorphous InGaZnO₄ is 21% under measured ones, and DD-PBE0's and HISS's are 8 to 9% over.", "cell": {"atoms": "Ga24 Zn48 O84", "side_Å": 12.62, "film's_density_g/cm³": 5.14}, "site": "cell 7, site 122 (Ga2Zn2), an O that was chosen at random, apart from its cell's others", "that_O_in_the_perfect_film": {"its_metals_(and_how_many_O_each_has)": "Ga at 1.89 Å (4 O), Ga at 1.95 Å (4 O), Zn at 2.09 Å (4 O), Zn at 2.15 Å (4 O)", "Bader_charge_e": -1.31, "electron's_potential_energy_over_the_mean_at_O_eV": -0.48, "atoms_within_3.5_Å_of_it_xyz": "O 0.00 0.00 0.00; Ga -0.46 -0.48 -1.76; Ga -0.77 -1.11 1.41; Zn 1.94 0.61 0.49; Zn -0.59 2.05 -0.26; O -1.13 1.91 1.54; O -1.43 -2.44 0.33; O 0.76 -1.74 -2.28; O 0.20 0.77 -2.99; O -2.38 -0.66 -1.86; O 0.46 -1.88 2.53; O 2.95 0.45 -1.27; O 1.82 2.28 1.46; O -2.22 2.10 -1.27; O 2.93 -0.76 1.47; O -2.01 -0.47 2.67; O 0.70 3.15 -1.17"}, "cell's_gap_eV": {"r²SCAN": 1.58, "HSE06": 2.79, "DD-PBE0": 4.0, "HISS": 3.7, "HSE06, relaxed": 2.82}, "calculated_static_permittivity_in_the_correction": 10.6, "charges": [{"charge": "+1", "starting_structures": "33", "it_is": "N bonded to an O", "bonds": ["O–N at 1.514 Å"], "its_anions": [{"atom": "O", "its_metals_(and_how_many_O_each_has)": "Ga at 2.03 Å (5 O), Zn at 2.04 Å (4 O), Zn at 2.22 Å (4 O)", "Bader_charge_e": -0.9}, {"atom": "N", "its_metals_(and_how_many_O_each_has)": "Ga at 1.98 Å (3 O), Ga at 2.00 Å (3 O), Zn at 2.09 Å (3 O)", "Bader_charge_e": -0.9}], "from_the_chosen_site_Å": 1.2, "film's_change": {"furthest_move": "Zn by 1.04 Å", "move_over_0.5_Å": "3 Zn and 1 O", "bonds_broken": "1 Zn–O", "bonds_made": "4 Zn–O"}, "atoms_within_3.5_Å_xyz": "O -0.34 0.59 0.33; N 0.34 -0.59 -0.33; Ga -0.28 -2.10 0.80; Zn 2.38 -0.19 -0.23; Ga 0.84 1.55 1.68; Ga 0.03 -0.89 -2.28; Zn -0.46 2.24 -0.88; Zn -2.25 0.38 1.43; O -1.51 -1.28 2.03; O 2.42 1.47 0.77; O 1.07 -0.09 2.84; O -1.76 1.46 -2.03; O 0.00 3.15 0.82; O 1.13 2.44 -1.99; Ga -2.91 0.07 -1.69; O -1.85 -1.31 -2.54", "its_own_atoms'_wavenumbers_cm⁻¹": [784, 612, 528, 439, 401, 329], "formation_energy_eV": {"r²SCAN": 4.61, "HSE06": 4.91, "DD-PBE0": 5.52, "HISS": 5.69, "HSE06, relaxed": 4.93}, "of_which_the_images'_correction_in_r²SCAN_eV": 0.14, "to_add_for_a_free_energy_eV": {"against": "1 bar of N₂ and 0.2 bar of O₂", "100 °C": -0.05}}, {"charge": "0", "starting_structures": "8, of which 1 shared their charge with a band, or had no bond to hold it", "its_anions": [{"atom": "N", "its_metals_(and_how_many_O_each_has)": "Ga at 1.94 Å (3 O), Ga at 1.96 Å (3 O), Zn at 2.02 Å (3 O), Zn at 2.19 Å (3 O)", "Bader_charge_e": -1.26, "spin": 0.59}], "atoms_with_at_least_0.1_of_the_hole's_spin": [{"atom": "N", "its_metals_(and_how_many_O_each_has)": "Ga at 1.94 Å (3 O), Ga at 1.96 Å (3 O), Zn at 2.02 Å (3 O), Zn at 2.19 Å (3 O)", "Bader_charge_e": -1.26, "spin": 0.59, "is_the_defect's_own_atom": true}, {"atom": "O", "its_metals_(and_how_many_O_each_has)": "Ga at 1.84 Å (5 O), Zn at 1.88 Å (3 O), Zn at 1.93 Å (4 O)", "Bader_charge_e": -1.2, "spin": 0.19, "from_the_first_Å": 2.53, "is_the_defect's_own_atom": false}], "from_the_chosen_site_Å": 0.09, "film's_change": {"furthest_move": "O by 0.17 Å"}, "atoms_within_3.5_Å_xyz": "N 0.00 0.00 0.00; Ga -0.50 -0.39 -1.84; Ga -0.78 -1.15 1.38; Zn 1.88 0.60 0.42; Zn -0.58 2.08 -0.40; O -1.09 1.81 1.39; O 0.73 -1.68 -2.30; O -1.53 -2.51 0.37; O -2.40 -0.66 -1.96; O 0.19 0.81 -3.11; O 0.42 -1.94 2.53; O 1.86 2.29 1.39; O 2.95 0.47 -1.35; O 2.92 -0.75 1.40; O -2.23 2.09 -1.38; O -2.00 -0.45 2.68; Ga 0.30 2.55 2.33; O 0.70 3.17 -1.29", "formation_energy_eV": {"r²SCAN": 4.11, "HSE06": 4.29, "DD-PBE0": 4.35, "HISS": 4.49, "HSE06, relaxed": 4.29}}, {"charge": "−1", "starting_structures": "25", "it_is": "a nitride ion", "its_anions": [{"atom": "N", "its_metals_(and_how_many_O_each_has)": "Ga at 1.87 Å (3 O), Ga at 1.90 Å (3 O), Zn at 1.98 Å (3 O), Zn at 2.01 Å (3 O)", "Bader_charge_e": -1.6}], "from_the_chosen_site_Å": 0.09, "film's_change": {"furthest_move": "O by 0.32 Å"}, "atoms_within_3.5_Å_xyz": "N 0.00 0.00 0.00; Ga -0.36 -0.48 -1.77; Ga -0.70 -1.15 1.34; Zn 1.87 0.51 0.43; Zn -0.57 1.91 -0.27; O -1.21 2.13 1.54; O -1.49 -2.56 0.43; O -2.32 -0.71 -1.93; O 0.78 -1.79 -2.41; O 0.27 0.75 -3.08; O 0.48 -1.94 2.55; O 1.90 2.21 1.44; O 3.01 0.39 -1.34; O -2.22 2.10 -1.31; O -1.90 -0.48 2.72; O 0.71 3.08 -1.21; O 2.99 -0.81 1.41", "its_own_atoms'_wavenumbers_cm⁻¹": [696, 608, 464], "highest_filled_Kohn–Sham_level,_where_it's_over_the_valence_edge_and_lies_at_the_defect,_from_the_conduction_edge_eV": {"HSE06": -1.9, "DD-PBE0": -3.08, "HISS": -2.72, "HSE06, relaxed": -1.93}, "formation_energy_eV": {"r²SCAN": 3.35, "HSE06": 3.09, "DD-PBE0": 2.64, "HISS": 2.97, "HSE06, relaxed": 3.07}, "of_which_the_images'_correction_in_r²SCAN_eV": 0.13, "to_add_for_a_free_energy_eV": {"against": "1 bar of N₂ and 0.2 bar of O₂", "100 °C": -0.04}}], "between_the_charges'_forms_in_r²SCAN_Å": {"+1 and 0": 1.1, "+1 and −1": 1.1, "0 and −1": 0.1}, "levels_from_the_conduction_edge_eV": {"(+1/−1)": {"r²SCAN": -0.63, "HSE06": -0.91, "DD-PBE0": -1.44, "HISS": -1.36, "HSE06, relaxed": -0.93}, "(+1/0)": {"r²SCAN": -0.5, "HSE06": -0.61, "DD-PBE0": -1.17, "HISS": -1.2, "HSE06, relaxed": -0.64}, "(0/−1)": {"r²SCAN": -0.76, "HSE06": -1.2, "DD-PBE0": -1.7, "HISS": -1.53, "HSE06, relaxed": -1.22}}, "those_levels_over_the_valence_edge_eV": {"(+1/−1)": {"r²SCAN": 0.95, "HSE06": 1.88, "DD-PBE0": 2.57, "HISS": 2.33, "HSE06, relaxed": 1.89}, "(+1/0)": {"r²SCAN": 1.08, "HSE06": 2.18, "DD-PBE0": 2.84, "HISS": 2.5, "HSE06, relaxed": 2.17}, "(0/−1)": {"r²SCAN": 0.82, "HSE06": 1.59, "DD-PBE0": 2.3, "HISS": 2.17, "HSE06, relaxed": 1.6}}, "correlation_energy_U,_the_second_electron's_level_less_the_first's_eV": {"r²SCAN": -0.26, "HSE06": -0.59, "DD-PBE0": -0.53, "HISS": -0.33, "HSE06, relaxed": -0.57}, "stablest_of_these_charges_at_the_conduction_edge,_before_any_hop": {"r²SCAN": "−1", "HSE06": "−1", "DD-PBE0": "−1", "HISS": "−1", "HSE06, relaxed": "−1"}, "those_methods_agree_on_it": true, "note_on_the_runs": "A run of rough relaxations has up to four, with the time of all and the steps of the longest.", "run_times": ["rough r²SCAN relaxations of a search, in our DFT code, 33 runs (156 atoms): 72 to 2,137 s each on 4 vCPUs (AMD EPYC, Intel Xeon).", "relaxations with a learned potential, and not DFT, 2 runs (156 atoms): 5 to 7 s each on one shared H100.", "r²SCAN relaxation and single point, in our DFT code, 3 runs (156 atoms): 162 to 600 s each on 8 vCPUs (AMD EPYC, Intel Xeon).", "single points in HSE06, DD-PBE0, HISS, with the search for lower states, in our DFT code, 3 runs (156 atoms): 39 to 83 s each on one H100.", "HSE06 relaxation and single point, in our DFT code, 3 runs (156 atoms): 19 to 38 s each on one H100.", "r²SCAN force constants by finite differences, in our DFT code, 3 runs (156 atoms): 190 to 1,912 s each on 8 vCPUs (AMD EPYC, Intel Xeon).", "the molecule N₂ in each method, with its modes, in our DFT code (2 atoms): 148 s on 8 vCPUs (AMD EPYC).", "the molecule O₂ in each method, in our DFT code (2 atoms): 43 s on one H200.", "rough r²SCAN relaxations of a search, in our DFT code (156 atoms): 7 s on one H200.", "r²SCAN relaxation and single point, in our DFT code (156 atoms): 10 s on one H200.", "single points in HSE06, DD-PBE0, HISS, with the search for lower states, in our DFT code (156 atoms): 34 s on one H200.", "HSE06 relaxation and single point, in our DFT code (156 atoms): 20 s on one H200.", "single points in r²SCAN, HSE06, DD-PBE0, HISS, with the search for lower states, in our DFT code (156 atoms): 102 s on one H200.", "single points in HSE06, with the search for lower states, in our DFT code (156 atoms): 30 s on one H200."]}